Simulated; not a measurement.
{"formula": "Rb2SrThS4", "space_group": "P2/m", "property": "point defect", "of": {"defect": "Sr on Rb's site", "site": ["Rb", "1e", 0.5, 0.5, 0]}, "method": {"name": "HSE06 supercell at one k-point, with the atoms held where r²SCAN+rVV10 left them after a search in PBEsol, and corrected for its size", "program": "VASP 6.6.1, with our DFT code for the band gap and the permittivities, and pydefect 0.10.1 for the correction"}, "notes": ["Charges from +1 to −1 were calculated, in a supercell of 48 atoms whose images lie 11.3 Å apart. There, at one mean-value k-point, away from Γ, VASP relaxed eleven defect structures with PBEsol, and then, with r²SCAN+rVV10, the best at each charge that the defect held. A relaxation stops, often at its first step in the second functional, once it is predicted to gain under 4 meV more in the first or 8 meV in the second, and that gain is counted. One that runs out of steps may have up to 50 meV left. The size correction (after Kumagai and Oba) uses a static permittivity of 7.2 to 12.3 by axis. Of two sites it is on the one that is lowest at a charge of +1, by 0.98 eV in PBEsol. Its other charges were started only there, and on another site its levels may differ.", "VASP then ran HSE06 on three of the defect's structures and on the perfect cell, with the atoms held. Those are the states that were stable in r²SCAN or might become so, and the hybrid hasn't tested any other charge. The valence-band top is the perfect cell's highest level, moved by r²SCAN's step from its k-point to the true top, and the gap of 3.2 eV is HSE06's by our DFT code. These values leave out spin–orbit coupling, which hardly changes the ground state's gap.", "Only the nearest neighbours are listed, so longer bonds may be left out.", "The remaining notes are on the crystal's structure and ground state.", "The gap in r²SCAN+rVV10 is typically 20 to 30% too narrow, by our tests."], "caution": "Some of these results are doubtful; see the notes after them.", "structure": {"cell": {"a": 7.405, "b": 4.277, "c": 7.987, "beta": 107.87}, "sites": [["Rb", "1a", 0, 0, 0], ["Rb", "1e", 0.5, 0.5, 0], ["Sr", "1f", 0, 0.5, 0.5], ["Th", "1g", 0.5, 0, 0.5], ["S", "2m", 0.2556, 0, 0.701], ["S", "2n", 0.2831, 0.5, 0.3007]], "relaxed_in": "r²SCAN+rVV10", "starting_structure": "a calculated one from the Alexandria database"}, "values": {"host_band_gap_eV": 3.2, "stable_charges": [1, 0], "further_charges_may_be_stable": true, "transition_levels": [{"charges": "+1/0", "above_valence_band_eV": 3.09, "below_conduction_band_eV": 0.11, "kind": "shallow donor"}]}, "ground_state": {"method": "r²SCAN+rVV10", "program": "our DFT code", "energy_above_hull_meV_per_atom": 1, "magnetic_order": "none"}, "notes_on_the_results": {"notes": ["As the Fermi level rises through the gap, the defect's charge goes from +1 to 0. (+1/0) is shallow: no deeper state of its electron was found, and a hydrogen-like model with a calculated band mass of 0.74 free-electron masses binds it by roughly 0.11 eV. No negative state was found to be stable in the gap (but no starting structure put a second electron into the first one's distortion).", "Counting from the valence-band top, the study from r²SCAN+rVV10's energies, in the same gap, has (+1/0) at 2.94 eV. That study's energy at a charge of 0 isn't plain r²SCAN's, whose self-interaction tends to spread a carrier. The trapped electron's energy is taken from its orbital, as calculated in the same structure without that carrier.", "At a charge of +1, it has 6 S at 3.07 to 3.11 Å, where Rb had 6 S at 3.27 to 3.30 Å.", "Much of the conduction-band bottom lies on Th, whose 5f levels r²SCAN+rVV10 misplaces, so the defect's levels are less sure than usual. At a charge of −1 the extra electrons spread widely from each of the search's usual starting structures that settled in PBEsol, whose conduction band lies too low. So four distorted starting structures were relaxed again at a k-point where that band lies 0.15 eV higher. None gave a settled structure with those electrons localised in the gap. A DX centre isn't ruled out.", "A shallow level's depth isn't the hybrid's own, since the model takes its mass and permittivity from the study in r²SCAN. HSE06 often makes so wide a gap too narrow, by a few tenths of an eV or, in the widest, by over 2 eV, so levels may lie further from one edge or both than is given, and one just inside the true gap may be missed."], "on_the_method": {"known_error": "This sort of defect wasn't checked systematically, but donors' levels deeper than 0.1 eV were 0.3 eV from measured ones on average, and anion vacancies' 0.5 eV."}}, "run_times": {"this_property": ["Our DFT code, r²SCAN single point, 2 runs (8 atoms): 8 s (36 k-points) and 12 s (168 k-points) on 4 vCPUs.", "Our DFT code, r²SCAN single point with band energies, 3 runs (8 atoms): from 12 s (36 k-points, bands at 30 k-points) to 15 s (36 k-points, bands at 108 k-points) on 4 vCPUs, summing to 40 s.", "Our DFT code, HSE06 single point with band energies (8 atoms, 48 k-points, bands at 4 k-points): 67 s on 16 vCPUs (Intel Xeon).", "Our DFT code, r²SCAN DFPT Γ-point phonons, permittivity and Born charges with their ground state (8 atoms, 60 k-points, further k-points of its own for the field's response): 36 s on 16 vCPUs (Intel Xeon).", "pydefect, finite-size charge corrections, 19 runs: 2 to 5 s each on 4 vCPUs, summing to 43 s.", "Its runs, timed or not, include those on the perfect crystal, and the semilocal search for the defect's structures."]}}